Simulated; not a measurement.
{"material": "amorphous Ge₀.₆Ti₀.₄O₂ on GaN", "family": "amorphous insulators on GaN and silicon carbide", "design": {"channel": "GaN", "host": "Ge", "guest": "Ti", "share": 0.4, "nitrogen": 0}, "what": "one periodic stack of amorphous Ge₀.₆Ti₀.₄O₂ and GaN(0001), with two interfaces", "formula": "Ga120Ti16Ge24H18N120O89", "method": "Quenched from the melt with the learned potential PET-MAD, and partly relaxed in r²SCAN with the channel's inner planes held. The barriers use this stack's line-up, HSE06 edges for the channel, and dielectric-dependent PBE0 edges for the vibrating glass. The channel is two mirrored halves, whose backs are capped with hydrogen and face each other across a gap.", "check_against_measurements": {"summary": "Barriers for holes were compared with 18 photoemission values from three groups, mostly of simple oxides on GaN. A change of insulator within one group's values was 0.63 eV off, against 1.03 eV for predicting no change, but among the metal oxides alone it was hardly better than predicting no change. Barriers for electrons failed the same check (1.6 eV off, no better than no change), and oxynitrides, the interface's own dipole and the other properties are unchecked.", "properties": {"barrier for holes": {"bar": "missed, with an error in a change of 0.63 eV, where 0.5 was allowed and predicting no change gives 1.03", "least_change_taken_as_resolved": "0.65 eV"}}, "failed": {"barrier for electrons": "an error in a change of 1.63 eV, against a bar of 0.50 and 1.60 for predicting no change"}}, "known_limit": "Against 12 measured cases on GaN and SiC, ten of this method's conduction edges were within about 0.8 eV, as often high as low. MgO's was about 3 eV too low, and that of an oxide of Al and Ti 1.5 eV too high. So a change in the barrier for electrons between insulators was no better than predicting none.", "caveats": ["By our own rule, a cell is partly crystallised if its cations' strongest Bragg peak is over half a perfect crystal's. Glassy ones have 0.15 to 0.4 of it, and some lie between.", "The hybrid's gaps of these glasses can miss those of real films by about 2 eV either way. Silica's is 9.9 eV against a measured 8.9 (Afanas'ev and Stesmans, 2000), and MgO's barriers on GaN are 2.3 eV for holes and 0.1 for electrons, against a measured 1.2 and 2.8 (Supardan and colleagues, 2019)."], "quench_ps": 14.1, "partly_crystallised": false, "strongest_bragg_peak_of_the_cations": 0.275, "barriers_ev": {"electrons": 1.486, "holes": 1.9}, "r2scan_gap_at_one_k_point_ev": 2.135, "largest_force_left_ev_angstrom": 0.068, "structure_from_learned_potential": {"lattice_angstrom": [[9.567, 5.524, 0.0], [-9.567, 5.524, 0.0], [0.0, 0.0, 48.303]], "sites_fractional": [["Ga", 0.9999, 0.499, 0.5792], ["Ga", 0.1652, 0.8361, 0.582], ["Ga", 0.9955, 0.9987, 0.5795], ["Ga", 0.1681, 0.3372, 0.5794], ["Ga", 0.3379, 0.6711, 0.5807], ["Ga", 0.3316, 0.1638, 0.5829], ["Ga", 0.4967, 0.4971, 0.58], ["Ga", 0.6648, 0.8297, 0.5814], ["Ga", 0.4962, 0.9961, 0.5797], ["Ga", 0.6656, 0.3335, 0.5823], ["Ga", 0.8338, 0.6662, 0.5812], ["Ga", 0.8312, 0.1646, 0.5799], ["N", 0.1672, 0.6687, 0.5689], ["N", 0.33, 0.9992, 0.5672], ["N", 0.1655, 0.1674, 0.5685], ["N", 0.3326, 0.5026, 0.5663], ["N", 0.5025, 0.8324, 0.5665], ["N", 0.4979, 0.3294, 0.5683], ["N", 0.6667, 0.6621, 0.5678], ["N", 0.8284, 0.9972, 0.567], ["N", 0.664, 0.1666, 0.5683], ["N", 0.8331, 0.4998, 0.5676], ["N", 0.9978, 0.8316, 0.5672], ["N", 0.9989, 0.333, 0.5665], ["Ga", 0.1674, 0.6677, 0.5276], ["Ga", 0.3325, 0.0, 0.5273], ["Ga", 0.1672, 0.1668, 0.5276], ["Ga", 0.3334, 0.5008, 0.5267], ["Ga", 0.5007, 0.833, 0.5268], ["Ga", 0.4996, 0.3322, 0.5278], ["Ga", 0.6669, 0.6661, 0.5274], ["Ga", 0.8321, 0.9992, 0.527], ["Ga", 0.6661, 0.1669, 0.5275], ["Ga", 0.8327, 0.5, 0.5272], ["Ga", 0.9998, 0.8325, 0.5271], ["Ga", 0.9999, 0.3332, 0.5266], ["N", 0.0, 0.5, 0.5138], ["N", 0.1667, 0.8333, 0.5138], ["N", 0.0, 0.0, 0.5138], ["N", 0.1667, 0.3333, 0.5138], ["N", 0.3333, 0.6667, 0.5138], ["N", 0.3333, 0.1667, 0.5138], ["N", 0.5, 0.5, 0.5138], ["N", 0.6667, 0.8333, 0.5138], ["N", 0.5, 0.0, 0.5138], ["N", 0.6667, 0.3333, 0.5138], ["N", 0.8333, 0.6667, 0.5138], ["N", 0.8333, 0.1667, 0.5138], ["Ga", 0.0, 0.5, 0.4733], ["Ga", 0.1667, 0.8333, 0.4733], ["Ga", 0.0, 0.0, 0.4733], ["Ga", 0.1667, 0.3333, 0.4733], ["Ga", 0.3333, 0.6667, 0.4733], ["Ga", 0.3333, 0.1667, 0.4733], ["Ga", 0.5, 0.5, 0.4733], ["Ga", 0.6667, 0.8333, 0.4733], ["Ga", 0.5, 0.0, 0.4733], ["Ga", 0.6667, 0.3333, 0.4733], ["Ga", 0.8333, 0.6667, 0.4733], ["Ga", 0.8333, 0.1667, 0.4733], ["N", 0.1667, 0.6667, 0.4601], ["N", 0.3333, 1.0, 0.4601], ["N", 0.1667, 0.1667, 0.4601], ["N", 0.3333, 0.5, 0.4601], ["N", 0.5, 0.8333, 0.4601], ["N", 0.5, 0.3333, 0.4601], ["N", 0.6667, 0.6667, 0.4601], ["N", 0.8333, 1.0, 0.4601], ["N", 0.6667, 0.1667, 0.4601], ["N", 0.8333, 0.5, 0.4601], ["N", 0.0, 0.8333, 0.4601], ["N", 1.0, 0.3333, 0.4601], ["Ga", 0.1667, 0.6667, 0.4196], ["Ga", 0.3333, 1.0, 0.4196], ["Ga", 0.1667, 0.1667, 0.4196], ["Ga", 0.3333, 0.5, 0.4196], ["Ga", 0.5, 0.8333, 0.4196], ["Ga", 0.5, 0.3333, 0.4196], ["Ga", 0.6667, 0.6667, 0.4196], ["Ga", 0.8333, 1.0, 0.4196], ["Ga", 0.6667, 0.1667, 0.4196], ["Ga", 0.8333, 0.5, 0.4196], ["Ga", 0.0, 0.8333, 0.4196], ["Ga", 1.0, 0.3333, 0.4196], ["N", 0.0, 0.5, 0.4063], ["N", 0.1667, 0.8333, 0.4063], ["N", 0.0, 0.0, 0.4063], ["N", 0.1667, 0.3333, 0.4063], ["N", 0.3333, 0.6667, 0.4063], ["N", 0.3333, 0.1667, 0.4063], ["N", 0.5, 0.5, 0.4063], ["N", 0.6667, 0.8333, 0.4063], ["N", 0.5, 0.0, 0.4063], ["N", 0.6667, 0.3333, 0.4063], ["N", 0.8333, 0.6667, 0.4063], ["N", 0.8333, 0.1667, 0.4063], ["Ga", 0.0, 0.5, 0.3658], ["Ga", 0.1667, 0.8333, 0.3658], ["Ga", 0.0, 0.0, 0.3658], ["Ga", 0.1667, 0.3333, 0.3658], ["Ga", 0.3333, 0.6667, 0.3658], ["Ga", 0.3333, 0.1667, 0.3658], ["Ga", 0.5, 0.5, 0.3658], ["Ga", 0.6667, 0.8333, 0.3658], ["Ga", 0.5, 0.0, 0.3658], ["Ga", 0.6667, 0.3333, 0.3658], ["Ga", 0.8333, 0.6667, 0.3658], ["Ga", 0.8333, 0.1667, 0.3658], ["N", 0.1667, 0.6667, 0.3525], ["N", 0.3333, 1.0, 0.3525], ["N", 0.1667, 0.1667, 0.3525], ["N", 0.3333, 0.5, 0.3525], ["N", 0.5, 0.8333, 0.3525], ["N", 0.5, 0.3333, 0.3525], ["N", 0.6667, 0.6667, 0.3525], ["N", 0.8333, 1.0, 0.3525], ["N", 0.6667, 0.1667, 0.3525], ["N", 0.8333, 0.5, 0.3525], ["N", 0.0, 0.8333, 0.3525], ["N", 1.0, 0.3333, 0.3525], ["H", 0.3333, 1.0, 0.3314], ["H", 0.1667, 0.1667, 0.3314], ["H", 0.3333, 0.5, 0.3314], ["H", 0.5, 0.8333, 0.3314], ["H", 0.6667, 0.6667, 0.3314], ["H", 0.6667, 0.1667, 0.3314], ["H", 0.8333, 0.5, 0.3314], ["H", 0.0, 0.8333, 0.3314], ["H", 1.0, 0.3333, 0.3314], ["Ga", 0.0103, 0.5037, 0.9982], ["Ga", 0.16, 0.8284, 0.0005], ["Ga", 0.0018, 0.0051, 0.0065], ["Ga", 0.1653, 0.3288, 0.9989], ["Ga", 0.3382, 0.6689, 0.9997], ["Ga", 0.3361, 0.1621, 0.9984], ["Ga", 0.5102, 0.5045, 0.0042], ["Ga", 0.6699, 0.8403, 0.9997], ["Ga", 0.4943, 0.9923, 0.9989], ["Ga", 0.6816, 0.3316, 0.9994], ["Ga", 0.834, 0.6652, 0.9978], ["Ga", 0.8294, 0.1794, 0.0007], ["N", 0.1718, 0.6681, 0.0138], ["N", 0.3288, 0.9939, 0.013], ["N", 0.1741, 0.167, 0.0139], ["N", 0.3356, 0.4956, 0.012], ["N", 0.502, 0.8316, 0.014], ["N", 0.5089, 0.3337, 0.0108], ["N", 0.671, 0.6745, 0.0138], ["N", 0.8372, 0.0119, 0.0129], ["N", 0.6566, 0.1582, 0.0149], ["N", 0.8421, 0.5034, 0.0123], ["N", 0.9927, 0.8336, 0.0141], ["N", 0.0032, 0.3342, 0.0134], ["Ga", 0.1672, 0.6664, 0.0536], ["Ga", 0.3331, 0.9986, 0.0533], ["Ga", 0.1693, 0.1682, 0.0544], ["Ga", 0.3326, 0.4998, 0.0535], ["Ga", 0.5, 0.8333, 0.0537], ["Ga", 0.5015, 0.3322, 0.0533], ["Ga", 0.6686, 0.6691, 0.0541], ["Ga", 0.8322, 0.0016, 0.0542], ["Ga", 0.6647, 0.1649, 0.0544], ["Ga", 0.8353, 0.5008, 0.053], ["Ga", 0.9989, 0.8317, 0.0545], ["Ga", 0.0004, 0.3338, 0.0535], ["N", 0.0, 0.5, 0.067], ["N", 0.1667, 0.8333, 0.067], ["N", 0.0, 0.0, 0.067], ["N", 0.1667, 0.3333, 0.067], ["N", 0.3333, 0.6667, 0.067], ["N", 0.3333, 0.1667, 0.067], ["N", 0.5, 0.5, 0.067], ["N", 0.6667, 0.8333, 0.067], ["N", 0.5, 0.0, 0.067], ["N", 0.6667, 0.3333, 0.067], ["N", 0.8333, 0.6667, 0.067], ["N", 0.8333, 0.1667, 0.067], ["Ga", 0.0, 0.5, 0.1075], ["Ga", 0.1667, 0.8333, 0.1075], ["Ga", 0.0, 0.0, 0.1075], ["Ga", 0.1667, 0.3333, 0.1075], ["Ga", 0.3333, 0.6667, 0.1075], ["Ga", 0.3333, 0.1667, 0.1075], ["Ga", 0.5, 0.5, 0.1075], ["Ga", 0.6667, 0.8333, 0.1075], ["Ga", 0.5, 0.0, 0.1075], ["Ga", 0.6667, 0.3333, 0.1075], ["Ga", 0.8333, 0.6667, 0.1075], ["Ga", 0.8333, 0.1667, 0.1075], ["N", 0.1667, 0.6667, 0.1208], ["N", 0.3333, 1.0, 0.1208], ["N", 0.1667, 0.1667, 0.1208], ["N", 0.3333, 0.5, 0.1208], ["N", 0.5, 0.8333, 0.1208], ["N", 0.5, 0.3333, 0.1208], ["N", 0.6667, 0.6667, 0.1208], ["N", 0.8333, 1.0, 0.1208], ["N", 0.6667, 0.1667, 0.1208], ["N", 0.8333, 0.5, 0.1208], ["N", 0.0, 0.8333, 0.1208], ["N", 1.0, 0.3333, 0.1208], ["Ga", 0.1667, 0.6667, 0.1613], ["Ga", 0.3333, 1.0, 0.1613], ["Ga", 0.1667, 0.1667, 0.1613], ["Ga", 0.3333, 0.5, 0.1613], ["Ga", 0.5, 0.8333, 0.1613], ["Ga", 0.5, 0.3333, 0.1613], ["Ga", 0.6667, 0.6667, 0.1613], ["Ga", 0.8333, 1.0, 0.1613], ["Ga", 0.6667, 0.1667, 0.1613], ["Ga", 0.8333, 0.5, 0.1613], ["Ga", 0.0, 0.8333, 0.1613], ["Ga", 1.0, 0.3333, 0.1613], ["N", 0.0, 0.5, 0.1746], ["N", 0.1667, 0.8333, 0.1746], ["N", 0.0, 0.0, 0.1746], ["N", 0.1667, 0.3333, 0.1746], ["N", 0.3333, 0.6667, 0.1746], ["N", 0.3333, 0.1667, 0.1746], ["N", 0.5, 0.5, 0.1746], ["N", 0.6667, 0.8333, 0.1746], ["N", 0.5, 0.0, 0.1746], ["N", 0.6667, 0.3333, 0.1746], ["N", 0.8333, 0.6667, 0.1746], ["N", 0.8333, 0.1667, 0.1746], ["Ga", 0.0, 0.5, 0.2151], ["Ga", 0.1667, 0.8333, 0.2151], ["Ga", 0.0, 0.0, 0.2151], ["Ga", 0.1667, 0.3333, 0.2151], ["Ga", 0.3333, 0.6667, 0.2151], ["Ga", 0.3333, 0.1667, 0.2151], ["Ga", 0.5, 0.5, 0.2151], ["Ga", 0.6667, 0.8333, 0.2151], ["Ga", 0.5, 0.0, 0.2151], ["Ga", 0.6667, 0.3333, 0.2151], ["Ga", 0.8333, 0.6667, 0.2151], ["Ga", 0.8333, 0.1667, 0.2151], ["N", 0.1667, 0.6667, 0.2283], ["N", 0.3333, 1.0, 0.2283], ["N", 0.1667, 0.1667, 0.2283], ["N", 0.3333, 0.5, 0.2283], ["N", 0.5, 0.8333, 0.2283], ["N", 0.5, 0.3333, 0.2283], ["N", 0.6667, 0.6667, 0.2283], ["N", 0.8333, 1.0, 0.2283], ["N", 0.6667, 0.1667, 0.2283], ["N", 0.8333, 0.5, 0.2283], ["N", 0.0, 0.8333, 0.2283], ["N", 1.0, 0.3333, 0.2283], ["H", 0.3333, 1.0, 0.2494], ["H", 0.1667, 0.1667, 0.2494], ["H", 0.3333, 0.5, 0.2494], ["H", 0.5, 0.8333, 0.2494], ["H", 0.6667, 0.6667, 0.2494], ["H", 0.6667, 0.1667, 0.2494], ["H", 0.8333, 0.5, 0.2494], ["H", 0.0, 0.8333, 0.2494], ["H", 1.0, 0.3333, 0.2494], ["Ti", 0.0219, 0.7754, 0.733], ["O", 0.9458, 0.1676, 0.8132], ["Ge", 0.7202, 0.1823, 0.7353], ["O", 0.4096, 0.6271, 0.8733], ["O", 0.9611, 0.9643, 0.6164], ["Ti", 0.4132, 0.8543, 0.6472], ["O", 0.5045, 0.6172, 0.6635], ["Ti", 0.5814, 0.8736, 0.8009], ["O", 0.3984, 0.6451, 0.7148], ["O", 0.1787, 0.4545, 0.8133], ["O", 0.5861, 0.8309, 0.9083], ["Ti", 0.9535, 0.8515, 0.6419], ["O", 0.8174, 0.3244, 0.7138], ["O", 0.7029, 0.8867, 0.9634], ["O", 0.1628, 0.8204, 0.7578], ["Ge", 0.6872, 0.6275, 0.7234], ["O", 0.2503, 0.6298, 0.7677], ["O", 0.2689, 0.4153, 0.6701], ["O", 0.4408, 0.466, 0.6162], ["O", 0.9312, 0.5634, 0.7476], ["O", 0.8476, 0.7037, 0.8142], ["O", 0.1062, 0.9661, 0.662], ["Ti", 0.5226, 0.8348, 0.7359], ["O", 0.7443, 0.8654, 0.8049], ["Ge", 0.8955, 0.8699, 0.7938], ["O", 0.4956, 0.9654, 0.9619], ["O", 0.1022, 0.4988, 0.7087], ["O", 0.4636, 0.9529, 0.6157], ["Ti", 0.8648, 0.5835, 0.7816], ["O", 0.7971, 0.2018, 0.7684], ["Ge", 0.8356, 0.4954, 0.6344], ["Ti", 0.0647, 0.4809, 0.8354], ["Ti", 0.4423, 0.0734, 0.869], ["O", 0.9122, 0.6767, 0.9187], ["O", 0.9972, 0.3089, 0.6666], ["O", 0.6961, 0.7927, 0.7225], ["Ge", 0.8122, 0.156, 0.8353], ["O", 0.0569, 0.3728, 0.8637], ["O", 0.6839, 0.3639, 0.6202], ["Ti", 0.6093, 0.935, 0.9396], ["O", 0.7352, 0.4365, 0.7975], ["O", 0.8406, 0.6415, 0.711], ["O", 0.8237, 0.1195, 0.8696], ["O", 0.6821, 0.3739, 0.9294], ["Ge", 0.6442, 0.7858, 0.6529], ["Ti", 0.8787, 0.9782, 0.7247], ["O", 0.6535, 0.0308, 0.822], ["O", 0.3652, 0.1417, 0.9626], ["O", 0.861, 0.6584, 0.6213], ["O", 0.3217, 0.1486, 0.6206], ["O", 0.6108, 0.2116, 0.8586], ["O", 0.26, 0.8536, 0.8095], ["O", 0.281, 0.6886, 0.6679], ["O", 0.0023, 0.9228, 0.7201], ["O", 0.8459, 0.3336, 0.8312], ["Ge", 0.0815, 0.7769, 0.9322], ["O", 0.685, 0.0117, 0.7256], ["O", 0.055, 0.4926, 0.9624], ["O", 0.5505, 0.5613, 0.8137], ["O", 0.5568, 0.1952, 0.8066], ["Ti", 0.2318, 0.0044, 0.8126], ["O", 0.1473, 0.953, 0.9242], ["O", 0.6025, 0.5847, 0.9111], ["Ge", 0.6967, 0.6219, 0.8357], ["O", 0.6581, 0.5622, 0.7586], ["Ti", 0.9238, 0.5108, 0.7063], ["Ti", 0.3481, 0.5207, 0.6367], ["O", 0.298, 0.2562, 0.9182], ["O", 0.5112, 0.9408, 0.7712], ["O", 0.2575, 0.3667, 0.7177], ["Ge", 0.9373, 0.1794, 0.7774], ["O", 0.3566, 0.9686, 0.663], ["O", 0.8073, 0.8225, 0.6658], ["O", 0.132, 0.2564, 0.9642], ["O", 0.0601, 0.7606, 0.9683], ["O", 0.4222, 0.9004, 0.8673], ["O", 0.9121, 0.0179, 0.764], ["O", 0.7203, 0.1131, 0.9263], ["O", 0.6863, 0.4714, 0.8499], ["O", 0.318, 0.0913, 0.7808], ["O", 0.1606, 0.3743, 0.6176], ["O", 0.0244, 0.1845, 0.9099], ["O", 0.1817, 0.6468, 0.8509], ["Ge", 0.1728, 0.2962, 0.9293], ["O", 0.7859, 0.2861, 0.9715], ["Ge", 0.6763, 0.331, 0.8295], ["O", 0.9065, 0.7716, 0.766], ["O", 0.3535, 0.665, 0.9622], ["Ge", 0.2026, 0.5856, 0.9417], ["Ge", 0.2513, 0.6849, 0.7031], ["O", 0.9124, 0.3676, 0.9104], ["Ge", 0.5745, 0.6936, 0.889], ["O", 0.9665, 0.1528, 0.7122], ["Ge", 0.1806, 0.7231, 0.7842], ["Ge", 0.7737, 0.2855, 0.9342], ["Ge", 0.3988, 0.5021, 0.6971], ["Ge", 0.2204, 0.4642, 0.7782], ["O", 0.657, 0.7825, 0.6174], ["O", 0.5698, 0.1887, 0.7437], ["O", 0.8747, 0.505, 0.6693], ["O", 0.3514, 0.6725, 0.6192], ["Ti", 0.1018, 0.3294, 0.6987], ["O", 0.0555, 0.9752, 0.8096], ["O", 0.6958, 0.7321, 0.8614], ["O", 0.2231, 0.4687, 0.9204], ["O", 0.0247, 0.5933, 0.8011], ["O", 0.0989, 0.7132, 0.7056], ["O", 0.7305, 0.5918, 0.9659], ["Ti", 0.7325, 0.5597, 0.9293], ["Ge", 0.9927, 0.3207, 0.6318], ["Ge", 0.9497, 0.2592, 0.8897], ["O", 0.5408, 0.735, 0.7686], ["O", 0.1446, 0.8466, 0.6199], ["Ge", 0.3639, 0.7341, 0.8546], ["O", 0.3635, 0.4444, 0.7717], ["O", 0.3129, 0.0783, 0.8456], ["Ti", 0.4851, 0.102, 0.7757], ["O", 0.8558, 0.1756, 0.6172], ["O", 0.9753, 0.4716, 0.6192], ["O", 0.1901, 0.7118, 0.9214], ["O", 0.3765, 0.8426, 0.722], ["O", 0.081, 0.3213, 0.7624], ["Ge", 0.3088, 0.1099, 0.9285], ["O", 0.5782, 0.8924, 0.6638], ["Ge", 0.5324, 0.5768, 0.7786], ["O", 0.4409, 0.7502, 0.8216], ["O", 0.5457, 0.4912, 0.7068], ["O", 0.4239, 0.1016, 0.9053], ["Ge", 0.2511, 0.9997, 0.6408]]}, "structure_after_r2scan": {"lattice_angstrom": [[9.567, 5.524, 0.0], [-9.567, 5.524, 0.0], [0.0, 0.0, 48.303]], "sites_fractional": [["Ga", 0.0006, 0.4999, 0.5793], ["Ga", 0.1666, 0.838, 0.5823], ["Ga", 0.9959, 0.999, 0.5794], ["Ga", 0.1679, 0.3371, 0.5793], ["Ga", 0.3379, 0.6714, 0.5811], ["Ga", 0.3323, 0.1652, 0.5826], ["Ga", 0.4975, 0.4978, 0.5801], ["Ga", 0.6652, 0.8302, 0.5811], ["Ga", 0.4961, 0.996, 0.5799], ["Ga", 0.6662, 0.3344, 0.5823], ["Ga", 0.8352, 0.6673, 0.5811], ["Ga", 0.8316, 0.1648, 0.5799], ["N", 0.1676, 0.6698, 0.5691], ["N", 0.3307, 0.0004, 0.5672], ["N", 0.1657, 0.1678, 0.5684], ["N", 0.3329, 0.5029, 0.5665], ["N", 0.5022, 0.8325, 0.5666], ["N", 0.4989, 0.3304, 0.5682], ["N", 0.6676, 0.6628, 0.5678], ["N", 0.8289, 0.9978, 0.567], ["N", 0.6643, 0.167, 0.5685], ["N", 0.834, 0.5005, 0.5677], ["N", 0.999, 0.8325, 0.5672], ["N", 0.9994, 0.334, 0.5666], ["Ga", 0.1675, 0.668, 0.5278], ["Ga", 0.3326, 0.0001, 0.5274], ["Ga", 0.1672, 0.1669, 0.5275], ["Ga", 0.3335, 0.5009, 0.5268], ["Ga", 0.5005, 0.8331, 0.5269], ["Ga", 0.4997, 0.3324, 0.5277], ["Ga", 0.667, 0.6662, 0.5274], ["Ga", 0.8322, 0.9993, 0.527], ["Ga", 0.666, 0.1669, 0.5277], ["Ga", 0.8329, 0.5001, 0.5272], ["Ga", 0.0, 0.8327, 0.5272], ["Ga", 1.0, 0.3334, 0.5266], ["N", 0.0, 0.5, 0.5138], ["N", 0.1667, 0.8333, 0.5138], ["N", 0.0, 0.0, 0.5138], ["N", 0.1667, 0.3333, 0.5138], ["N", 0.3333, 0.6667, 0.5138], ["N", 0.3333, 0.1667, 0.5138], ["N", 0.5, 0.5, 0.5138], ["N", 0.6667, 0.8333, 0.5138], ["N", 0.5, 0.0, 0.5138], ["N", 0.6667, 0.3333, 0.5138], ["N", 0.8333, 0.6667, 0.5138], ["N", 0.8333, 0.1667, 0.5138], ["Ga", 0.0, 0.5, 0.4733], ["Ga", 0.1667, 0.8333, 0.4733], ["Ga", 0.0, 0.0, 0.4733], ["Ga", 0.1667, 0.3333, 0.4733], ["Ga", 0.3333, 0.6667, 0.4733], ["Ga", 0.3333, 0.1667, 0.4733], ["Ga", 0.5, 0.5, 0.4733], ["Ga", 0.6667, 0.8333, 0.4733], ["Ga", 0.5, 0.0, 0.4733], ["Ga", 0.6667, 0.3333, 0.4733], ["Ga", 0.8333, 0.6667, 0.4733], ["Ga", 0.8333, 0.1667, 0.4733], ["N", 0.1667, 0.6667, 0.4601], ["N", 0.3333, 1.0, 0.4601], ["N", 0.1667, 0.1667, 0.4601], ["N", 0.3333, 0.5, 0.4601], ["N", 0.5, 0.8333, 0.4601], ["N", 0.5, 0.3333, 0.4601], ["N", 0.6667, 0.6667, 0.4601], ["N", 0.8333, 1.0, 0.4601], ["N", 0.6667, 0.1667, 0.4601], ["N", 0.8333, 0.5, 0.4601], ["N", 0.0, 0.8333, 0.4601], ["N", 1.0, 0.3333, 0.4601], ["Ga", 0.1667, 0.6667, 0.4196], ["Ga", 0.3333, 1.0, 0.4196], ["Ga", 0.1667, 0.1667, 0.4196], ["Ga", 0.3333, 0.5, 0.4196], ["Ga", 0.5, 0.8333, 0.4196], ["Ga", 0.5, 0.3333, 0.4196], ["Ga", 0.6667, 0.6667, 0.4196], ["Ga", 0.8333, 1.0, 0.4196], ["Ga", 0.6667, 0.1667, 0.4196], ["Ga", 0.8333, 0.5, 0.4196], ["Ga", 0.0, 0.8333, 0.4196], ["Ga", 1.0, 0.3333, 0.4196], ["N", 0.0, 0.5, 0.4063], ["N", 0.1667, 0.8333, 0.4063], ["N", 0.0, 0.0, 0.4063], ["N", 0.1667, 0.3333, 0.4063], ["N", 0.3333, 0.6667, 0.4063], ["N", 0.3333, 0.1667, 0.4063], ["N", 0.5, 0.5, 0.4063], ["N", 0.6667, 0.8333, 0.4063], ["N", 0.5, 0.0, 0.4063], ["N", 0.6667, 0.3333, 0.4063], ["N", 0.8333, 0.6667, 0.4063], ["N", 0.8333, 0.1667, 0.4063], ["Ga", 0.0, 0.5, 0.3658], ["Ga", 0.1667, 0.8333, 0.3658], ["Ga", 0.0, 0.0, 0.3658], ["Ga", 0.1667, 0.3333, 0.3658], ["Ga", 0.3333, 0.6667, 0.3658], ["Ga", 0.3333, 0.1667, 0.3658], ["Ga", 0.5, 0.5, 0.3658], ["Ga", 0.6667, 0.8333, 0.3658], ["Ga", 0.5, 0.0, 0.3658], ["Ga", 0.6667, 0.3333, 0.3658], ["Ga", 0.8333, 0.6667, 0.3658], ["Ga", 0.8333, 0.1667, 0.3658], ["N", 0.1667, 0.6667, 0.3525], ["N", 0.3333, 1.0, 0.3525], ["N", 0.1667, 0.1667, 0.3525], ["N", 0.3333, 0.5, 0.3525], ["N", 0.5, 0.8333, 0.3525], ["N", 0.5, 0.3333, 0.3525], ["N", 0.6667, 0.6667, 0.3525], ["N", 0.8333, 1.0, 0.3525], ["N", 0.6667, 0.1667, 0.3525], ["N", 0.8333, 0.5, 0.3525], ["N", 0.0, 0.8333, 0.3525], ["N", 1.0, 0.3333, 0.3525], ["H", 0.3333, 1.0, 0.3314], ["H", 0.1667, 0.1667, 0.3314], ["H", 0.3333, 0.5, 0.3314], ["H", 0.5, 0.8333, 0.3314], ["H", 0.6667, 0.6667, 0.3314], ["H", 0.6667, 0.1667, 0.3314], ["H", 0.8333, 0.5, 0.3314], ["H", 0.0, 0.8333, 0.3314], ["H", 1.0, 0.3333, 0.3314], ["Ga", 0.0073, 0.5028, 0.9985], ["Ga", 0.153, 0.825, 0.0011], ["Ga", 0.0014, 0.007, 0.0064], ["Ga", 0.1667, 0.3305, 0.999], ["Ga", 0.3369, 0.6674, 0.9991], ["Ga", 0.335, 0.1628, 0.9988], ["Ga", 0.5233, 0.5083, 0.9995], ["Ga", 0.6689, 0.8412, 0.0001], ["Ga", 0.4915, 0.9911, 0.9993], ["Ga", 0.6766, 0.3282, 0.9996], ["Ga", 0.8315, 0.6635, 0.9979], ["Ga", 0.8286, 0.1797, 0.0005], ["N", 0.1702, 0.6672, 0.0136], ["N", 0.325, 0.9921, 0.0128], ["N", 0.1735, 0.1683, 0.014], ["N", 0.3418, 0.4973, 0.0106], ["N", 0.4997, 0.8306, 0.0139], ["N", 0.5074, 0.3326, 0.0112], ["N", 0.6741, 0.6789, 0.0143], ["N", 0.8363, 0.0128, 0.0127], ["N", 0.6558, 0.1567, 0.0151], ["N", 0.8385, 0.5015, 0.0122], ["N", 0.9913, 0.8355, 0.0147], ["N", 0.0024, 0.3345, 0.0135], ["Ga", 0.1673, 0.6662, 0.0536], ["Ga", 0.3326, 0.9986, 0.0532], ["Ga", 0.1693, 0.1685, 0.0544], ["Ga", 0.335, 0.5001, 0.0524], ["Ga", 0.4995, 0.8329, 0.0536], ["Ga", 0.5014, 0.3332, 0.0529], ["Ga", 0.668, 0.6687, 0.0539], ["Ga", 0.8319, 0.0016, 0.0541], ["Ga", 0.6646, 0.1649, 0.0545], ["Ga", 0.8346, 0.5006, 0.053], ["Ga", 0.9985, 0.8321, 0.0547], ["Ga", 0.0004, 0.3338, 0.0535], ["N", 0.0, 0.5, 0.067], ["N", 0.1667, 0.8333, 0.067], ["N", 0.0, 0.0, 0.067], ["N", 0.1667, 0.3333, 0.067], ["N", 0.3333, 0.6667, 0.067], ["N", 0.3333, 0.1667, 0.067], ["N", 0.5, 0.5, 0.067], ["N", 0.6667, 0.8333, 0.067], ["N", 0.5, 0.0, 0.067], ["N", 0.6667, 0.3333, 0.067], ["N", 0.8333, 0.6667, 0.067], ["N", 0.8333, 0.1667, 0.067], ["Ga", 0.0, 0.5, 0.1075], ["Ga", 0.1667, 0.8333, 0.1075], ["Ga", 0.0, 0.0, 0.1075], ["Ga", 0.1667, 0.3333, 0.1075], ["Ga", 0.3333, 0.6667, 0.1075], ["Ga", 0.3333, 0.1667, 0.1075], ["Ga", 0.5, 0.5, 0.1075], ["Ga", 0.6667, 0.8333, 0.1075], ["Ga", 0.5, 0.0, 0.1075], ["Ga", 0.6667, 0.3333, 0.1075], ["Ga", 0.8333, 0.6667, 0.1075], ["Ga", 0.8333, 0.1667, 0.1075], ["N", 0.1667, 0.6667, 0.1208], ["N", 0.3333, 1.0, 0.1208], ["N", 0.1667, 0.1667, 0.1208], ["N", 0.3333, 0.5, 0.1208], ["N", 0.5, 0.8333, 0.1208], ["N", 0.5, 0.3333, 0.1208], ["N", 0.6667, 0.6667, 0.1208], ["N", 0.8333, 1.0, 0.1208], ["N", 0.6667, 0.1667, 0.1208], ["N", 0.8333, 0.5, 0.1208], ["N", 0.0, 0.8333, 0.1208], ["N", 1.0, 0.3333, 0.1208], ["Ga", 0.1667, 0.6667, 0.1613], ["Ga", 0.3333, 1.0, 0.1613], ["Ga", 0.1667, 0.1667, 0.1613], ["Ga", 0.3333, 0.5, 0.1613], ["Ga", 0.5, 0.8333, 0.1613], ["Ga", 0.5, 0.3333, 0.1613], ["Ga", 0.6667, 0.6667, 0.1613], ["Ga", 0.8333, 1.0, 0.1613], ["Ga", 0.6667, 0.1667, 0.1613], ["Ga", 0.8333, 0.5, 0.1613], ["Ga", 0.0, 0.8333, 0.1613], ["Ga", 1.0, 0.3333, 0.1613], ["N", 0.0, 0.5, 0.1746], ["N", 0.1667, 0.8333, 0.1746], ["N", 0.0, 0.0, 0.1746], ["N", 0.1667, 0.3333, 0.1746], ["N", 0.3333, 0.6667, 0.1746], ["N", 0.3333, 0.1667, 0.1746], ["N", 0.5, 0.5, 0.1746], ["N", 0.6667, 0.8333, 0.1746], ["N", 0.5, 0.0, 0.1746], ["N", 0.6667, 0.3333, 0.1746], ["N", 0.8333, 0.6667, 0.1746], ["N", 0.8333, 0.1667, 0.1746], ["Ga", 0.0, 0.5, 0.2151], ["Ga", 0.1667, 0.8333, 0.2151], ["Ga", 0.0, 0.0, 0.2151], ["Ga", 0.1667, 0.3333, 0.2151], ["Ga", 0.3333, 0.6667, 0.2151], ["Ga", 0.3333, 0.1667, 0.2151], ["Ga", 0.5, 0.5, 0.2151], ["Ga", 0.6667, 0.8333, 0.2151], ["Ga", 0.5, 0.0, 0.2151], ["Ga", 0.6667, 0.3333, 0.2151], ["Ga", 0.8333, 0.6667, 0.2151], ["Ga", 0.8333, 0.1667, 0.2151], ["N", 0.1667, 0.6667, 0.2283], ["N", 0.3333, 1.0, 0.2283], ["N", 0.1667, 0.1667, 0.2283], ["N", 0.3333, 0.5, 0.2283], ["N", 0.5, 0.8333, 0.2283], ["N", 0.5, 0.3333, 0.2283], ["N", 0.6667, 0.6667, 0.2283], ["N", 0.8333, 1.0, 0.2283], ["N", 0.6667, 0.1667, 0.2283], ["N", 0.8333, 0.5, 0.2283], ["N", 0.0, 0.8333, 0.2283], ["N", 1.0, 0.3333, 0.2283], ["H", 0.3333, 1.0, 0.2494], ["H", 0.1667, 0.1667, 0.2494], ["H", 0.3333, 0.5, 0.2494], ["H", 0.5, 0.8333, 0.2494], ["H", 0.6667, 0.6667, 0.2494], ["H", 0.6667, 0.1667, 0.2494], ["H", 0.8333, 0.5, 0.2494], ["H", 0.0, 0.8333, 0.2494], ["H", 1.0, 0.3333, 0.2494], ["Ti", 0.0088, 0.778, 0.7335], ["O", 0.9292, 0.164, 0.8137], ["Ge", 0.7088, 0.1847, 0.7356], ["O", 0.3894, 0.6186, 0.8727], ["O", 0.9596, 0.964, 0.6163], ["Ti", 0.4124, 0.8617, 0.6485], ["O", 0.4995, 0.6206, 0.6634], ["Ti", 0.5645, 0.8698, 0.8011], ["O", 0.3902, 0.6518, 0.7142], ["O", 0.1609, 0.4502, 0.8137], ["O", 0.5664, 0.8178, 0.9092], ["Ti", 0.9547, 0.8539, 0.6421], ["O", 0.8081, 0.3256, 0.714], ["O", 0.6908, 0.8831, 0.9633], ["O", 0.1469, 0.8186, 0.7588], ["Ge", 0.6771, 0.63, 0.7237], ["O", 0.2339, 0.627, 0.7682], ["O", 0.2608, 0.4228, 0.6703], ["O", 0.4447, 0.4649, 0.6164], ["O", 0.9176, 0.5623, 0.748], ["O", 0.832, 0.7008, 0.8151], ["O", 0.1072, 0.9719, 0.6621], ["Ti", 0.5125, 0.8375, 0.736], ["O", 0.7265, 0.8596, 0.8053], ["Ge", 0.8788, 0.8657, 0.7946], ["O", 0.4834, 0.9627, 0.9623], ["O", 0.0935, 0.5038, 0.709], ["O", 0.4558, 0.9476, 0.6156], ["Ti", 0.8502, 0.581, 0.782], ["O", 0.7852, 0.2039, 0.7687], ["Ge", 0.8368, 0.4979, 0.6346], ["Ti", 0.0467, 0.4757, 0.8358], ["Ti", 0.4242, 0.0662, 0.8693], ["O", 0.8782, 0.6678, 0.9232], ["O", 0.9896, 0.3094, 0.6669], ["O", 0.6867, 0.7953, 0.7225], ["Ge", 0.7949, 0.151, 0.8355], ["O", 0.0413, 0.3679, 0.8642], ["O", 0.6862, 0.3658, 0.6202], ["Ti", 0.5931, 0.9275, 0.9398], ["O", 0.7192, 0.4345, 0.798], ["O", 0.8315, 0.6447, 0.7114], ["O", 0.8083, 0.114, 0.8697], ["O", 0.6582, 0.3624, 0.9298], ["Ge", 0.642, 0.7875, 0.6527], ["Ti", 0.8678, 0.981, 0.7254], ["O", 0.6358, 0.0247, 0.8227], ["O", 0.3563, 0.1473, 0.9623], ["O", 0.8652, 0.6612, 0.621], ["O", 0.3224, 0.1533, 0.6203], ["O", 0.5922, 0.206, 0.859], ["O", 0.2446, 0.8517, 0.8101], ["O", 0.2726, 0.7026, 0.6684], ["O", 0.9921, 0.9266, 0.7207], ["O", 0.8288, 0.3289, 0.8317], ["Ge", 0.0529, 0.7654, 0.9345], ["O", 0.6734, 0.0137, 0.7261], ["O", 0.0417, 0.4861, 0.9623], ["O", 0.5355, 0.5599, 0.8138], ["O", 0.5445, 0.191, 0.8064], ["Ti", 0.2157, 0.002, 0.813], ["O", 0.1226, 0.9446, 0.9289], ["O", 0.5712, 0.5661, 0.9117], ["Ge", 0.6796, 0.6167, 0.836], ["O", 0.6443, 0.5622, 0.7587], ["Ti", 0.9152, 0.5131, 0.707], ["Ti", 0.3475, 0.5178, 0.6361], ["O", 0.2746, 0.2447, 0.9173], ["O", 0.4994, 0.9414, 0.7717], ["O", 0.2492, 0.3728, 0.7178], ["Ge", 0.923, 0.1783, 0.7779], ["O", 0.3646, 0.9846, 0.6633], ["O", 0.8047, 0.8216, 0.6651], ["O", 0.1227, 0.2549, 0.9645], ["O", 0.0309, 0.7406, 0.9706], ["O", 0.407, 0.894, 0.8671], ["O", 0.8966, 0.0162, 0.7647], ["O", 0.6992, 0.1044, 0.9253], ["O", 0.6669, 0.4652, 0.8501], ["O", 0.303, 0.0914, 0.7815], ["O", 0.1596, 0.3701, 0.6177], ["O", 0.0025, 0.1816, 0.9115], ["O", 0.1634, 0.6428, 0.8511], ["Ge", 0.1562, 0.2924, 0.9295], ["O", 0.7748, 0.2806, 0.9707], ["Ge", 0.6598, 0.3266, 0.8299], ["O", 0.8906, 0.7693, 0.7665], ["O", 0.3407, 0.6679, 0.9613], ["Ge", 0.1874, 0.5821, 0.9416], ["Ge", 0.2414, 0.6911, 0.7037], ["O", 0.8888, 0.3615, 0.9098], ["Ge", 0.5511, 0.6812, 0.8894], ["O", 0.9558, 0.1564, 0.7134], ["Ge", 0.1651, 0.7205, 0.785], ["Ge", 0.7534, 0.276, 0.934], ["Ge", 0.391, 0.5082, 0.6969], ["Ge", 0.2058, 0.4622, 0.7788], ["O", 0.6513, 0.7838, 0.6172], ["O", 0.5564, 0.1877, 0.7438], ["O", 0.8718, 0.5091, 0.6696], ["O", 0.3468, 0.6664, 0.6195], ["Ti", 0.0925, 0.3329, 0.6993], ["O", 0.0391, 0.9718, 0.8102], ["O", 0.6772, 0.7216, 0.8629], ["O", 0.2092, 0.4657, 0.9203], ["O", 0.0088, 0.5907, 0.8017], ["O", 0.0876, 0.717, 0.7063], ["O", 0.6761, 0.5588, 0.9693], ["Ti", 0.6969, 0.5425, 0.9313], ["Ge", 0.9929, 0.3209, 0.632], ["Ge", 0.9314, 0.2544, 0.8898], ["O", 0.5263, 0.7339, 0.7684], ["O", 0.1478, 0.8526, 0.6203], ["Ge", 0.3458, 0.728, 0.8541], ["O", 0.3493, 0.4436, 0.7721], ["O", 0.2971, 0.0736, 0.8462], ["Ti", 0.4692, 0.1, 0.7756], ["O", 0.8566, 0.1759, 0.6173], ["O", 0.9766, 0.4727, 0.6196], ["O", 0.162, 0.7039, 0.9222], ["O", 0.3649, 0.8462, 0.7233], ["O", 0.0683, 0.3182, 0.7628], ["Ge", 0.288, 0.102, 0.9293], ["O", 0.5781, 0.8954, 0.6642], ["Ge", 0.5186, 0.576, 0.7787], ["O", 0.4199, 0.743, 0.821], ["O", 0.5361, 0.4942, 0.7068], ["O", 0.3966, 0.085, 0.9059], ["Ge", 0.253, 0.0065, 0.641]]}, "definitions": "The barrier for holes is the channel's valence edge less the insulator's, and that for electrons is the insulator's conduction edge less the channel's. By our own rule, the glass's valence edge passes over one filled level for every 20 anions, which in oxides usually puts it 0.2 to 0.7 eV under the highest, and with nitrogen can put it further. Its conduction edge passes over up to as many empty levels that are spread over fewer than ten atoms.", "run_times": ["r²SCAN and HSE06 on the channel's crystal (4 atoms): 11 s on 16 vCPUs (Intel Xeon).", "melt, quench and vibrations of the glass with PET-MAD, 6 runs (111 atoms): 1,982 to 6,441 s each on 4 vCPUs (AMD EPYC).", "r²SCAN relaxation of the glass in the DFT code, 6 runs (111 atoms): 263 to 466 s each on 16 vCPUs (Intel Xeon).", "levels of the glass in the DFT code, once with HSE06 and twice with dielectric-dependent PBE0, 6 runs (111 atoms): 652 to 843 s each on 16 vCPUs (Intel Xeon).", "melt and quench of the insulator on the channel with PET-MAD, 10 runs (297 atoms): 1,392 to 2,674 s each on 16 vCPUs (AMD EPYC).", "r²SCAN relaxation of the stack in the DFT code, 10 runs (387 atoms): 371 to 1,513 s each on 16 vCPUs (AMD EPYC, Intel Xeon)."]}